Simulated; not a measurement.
{"formula": "ScCuAl5", "space_group": "P4/mmm", "property": "plasma frequency and Fermi velocity", "method": {"name": "r²SCAN", "program": "The DFT code and BoltzTraP2 26.3.1", "known_error": "In our tests on 28 metals, its plasma frequencies missed the measured ones by 13% in the median and were mostly too high, most of all in the magnets Fe and FeSn, at 1.7 and 2.6 times the measured."}, "notes": ["BoltzTraP2 interpolated the bands from 432 irreducible k-points. The sums over the Fermi surface are at 300 K, without spin–orbit coupling. The plasma frequency is Drude's, unscreened. All electrons are taken to have one mean free path λ, which isn't calculated. Correlations that make electrons heavier are left out."], "structure": {"cell": {"a": 4.159, "c": 6.697}, "sites": [["Sc", "1a", 0, 0, 0], ["Cu", "1b", 0, 0, 0.5], ["Al", "1c", 0.5, 0.5, 0], ["Al", "4i", 0, 0.5, 0.2953]], "relaxed_in": "r²SCAN", "starting_structure": "a calculated one from the Alexandria database"}, "values": {"plasma_frequency_eV": 5.21, "rms_fermi_velocity_1e5_m_per_s": 7.66, "resistivity_times_mean_free_path_1e-16_ohm_m2": 15.4, "lowest_plasma_frequency_eV": 4.06, "highest_plasma_frequency_eV": 5.7, "resistivity_times_mean_free_path_along_best_axis_1e-16_ohm_m2": 13.5, "resistivity_times_mean_free_path_along_worst_axis_1e-16_ohm_m2": 21.7}, "ground_state": {"method": "r²SCAN", "program": "dft", "energy_above_hull_meV_per_atom": 54, "magnetic_order": "none"}, "notes_on_the_results": {"notes": ["The plasma frequency is 5.70 eV in the ab plane and 4.06 along c, with a root mean square of 5.21. On their own k-mesh, these sums have 0.29 states per eV and atom at the Fermi level.", "The resistivity times λ is 13.5 × 10⁻¹⁶ Ω m² in the ab plane and 21.7 along c, with a harmonic mean of 15.4."]}, "run_times": {"this_property": ["r²SCAN single point with band energies, 2 runs (7 atoms, 384 k-points): 10 s (bands at 75 k-points) and 10 s (bands at 168 k-points) on 4 vCPUs (AMD EPYC).", "r²SCAN single point with band energies, 3 runs (7 atoms, 384 k-points): from 7 s (bands at 432 k-points) to 10 s (bands at 320 k-points) on 16 vCPUs (AMD EPYC), summing to 25 s.", "BoltzTraP2, band interpolation and Boltzmann transport, 3 runs (7 atoms): from 9 s (4 bands, 75 irreducible k-points) to 19 s (5 bands, 432 irreducible k-points) on 4 vCPUs (AMD EPYC), summing to 40 s.", "Together these used 11 vCPU-minutes."]}}